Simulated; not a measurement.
{"formula": "Ni3VTe4", "space_group": "P-43m", "property": "orbital make-up of the electronic states", "method": {"name": "r²SCAN, with Löwdin's projections of the states", "program": "our DFT code", "known_error": "In our tests on 61 crystals, our DFT code and VASP agreed within 0.05 eV on a centre and 1 point on a share nine times in ten, but another choice of orbitals often changes a share by 10 to 60% of itself, and typically moves a centre by 0.1 eV, or by 0.3 for an early metal's d and 0.7 for a metal's p."}, "notes": ["Our DFT code projects the states on free atoms' orbitals, made orthogonal by Löwdin's method, and our own script averages over energy, so counts and shares are approximate.", "A shell's centre is the mean energy of the middle 80% of its filled states, over all its element's atoms, and its marks are the means around their 10% and 90% points. Its count includes its share of the bonds, so a formally empty shell has one too.", "Energies are from the Fermi level, and states are counted down to −12 eV, or −17 for V 3d, Te 5s and Te 5p. A shell may have gaps between its marks, so its centre is a mean and needn't be a level. Weight in a distant band can pull a mark far out, and the centre too.", "Densities of states are of both spins, and are converged to about 5%, except beside narrow peaks and in dips. Those at the Fermi level are averaged over about 0.1 eV, so beside a steep edge they take in its tail.", "The rest of the states lies in shells that aren't named, such as most elements' outer s, or in no orbital, as between the atoms. Most metals' empty p shells aren't projected on, so their neighbours' counts and shares take in part of that weight.", "These states are calculated without spin–orbit coupling, which would split Te 5p.", "The remaining notes are on the crystal's structure and ground state.", "r²SCAN can give a metal moments that are too large, or that the real one lacks, and can choose the wrong order."], "structure": {"cell": {"a": 5.711}, "sites": [["Ni", "3c", 0, 0.5, 0.5], ["V", "1b", 0.5, 0.5, 0.5], ["Te", "4e", 0.2415, 0.2415, 0.2415]], "relaxed_in": "r²SCAN", "starting_structure": "a calculated one, made by putting other elements into a structure from the Materials Project or the Crystallography Open Database and relaxing it with the learned potential PET-OMat"}, "values": {"filled_shells": {"Ni 3d": {"electrons_per_atom": 8.9, "centre_eV": -1.74, "lower_mark_eV": -3.4, "upper_mark_eV": -0.6}, "V 3d": {"electrons_per_atom": 4.0, "centre_eV": -1.71, "lower_mark_eV": -4.5, "upper_mark_eV": -0.3}, "Te 5s": {"electrons_per_atom": 1.8, "centre_eV": -11.66, "lower_mark_eV": -12.3, "upper_mark_eV": -8.0}, "Te 5p": {"electrons_per_atom": 4.3, "centre_eV": -3.41, "lower_mark_eV": -5.1, "upper_mark_eV": -1.0}}, "states_at_the_fermi_level_per_eV_per_atom": 0.5, "mean_states_per_eV_per_atom_in_ranges_from_the_fermi_level": {"−1.5 to 0 eV": 1.49, "−0.3 to 0 eV": 0.94, "0 to 0.3 eV": 0.46, "0 to 1.5 eV": 0.51}, "shares_at_the_fermi_level_percent": {"Ni 3d": 51, "Te 5p": 35, "V 3d": 9, "Te 5s": 1, "the rest": 4}, "states_at_the_fermi_level_per_eV_per_atom_of_its_element": {"Ni 3d": 0.68, "V 3d": 0.36, "Te 5s": 0.006, "Te 5p": 0.35}}, "ground_state": {"method": "r²SCAN", "program": "our DFT code", "energy_above_hull_meV_per_atom": 57, "magnetic_order": "ferromagnetic"}, "notes_on_the_results": {"notes": ["Within 1.5 eV of the Fermi level the density of states, per eV and atom and averaged over about 0.1 eV, is highest (3.15) at −1.35 eV. It stays above half of that from −1.58 to −1.18 eV, which reaches beyond those 1.5 eV. Within 1.5 eV of the Fermi level it is lowest (0.35) at +0.70 eV."]}, "run_times": {"this_property": ["Our DFT code, r²SCAN single point with density of states (8 atoms, 6×6×6 k-mesh, 12×12×12 k-mesh for the density of states, spin-polarised): 53 s on 16 vCPUs (Intel Xeon)."]}}